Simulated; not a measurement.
{"formula": "VPd9Sb2", "space_group": "P4/mmm", "property": "orbital make-up of the electronic states", "method": {"name": "r²SCAN, with Löwdin's projections of the states", "program": "our DFT code", "known_error": "In our tests on 61 crystals, our DFT code and VASP agreed within 0.05 eV on a centre and 1 point on a share nine times in ten, but another choice of orbitals often changes a share by 10 to 60% of itself, and typically moves a centre by 0.1 eV, or by 0.3 for an early metal's d and 0.7 for a metal's p."}, "notes": ["Our DFT code projects the states on free atoms' orbitals, made orthogonal by Löwdin's method, and our own script averages over energy, so counts and shares are approximate.", "A shell's centre is the mean energy of the middle 80% of its filled states, over all its element's atoms, and its marks are the means around their 10% and 90% points. Its count includes its share of the bonds, so a formally empty shell has one too.", "Energies are from the Fermi level, and states are counted down to −12 eV, or −17 for V 3d, Sb 5s and Sb 5p. A shell may have gaps between its marks, so its centre is a mean and needn't be a level. Weight in a distant band can pull a mark far out, and the centre too.", "Densities of states are of both spins, and are converged to about 5%, except beside narrow peaks and in dips. Those at the Fermi level are averaged over about 0.1 eV, so beside a steep edge they take in its tail.", "The rest of the states lies in shells that aren't named, such as most elements' outer s, or in no orbital, as between the atoms. Most metals' empty p shells aren't projected on, so their neighbours' counts and shares take in part of that weight.", "These states are calculated without spin–orbit coupling, which would split Sb 5p.", "The remaining notes are on the crystal's structure and ground state.", "r²SCAN can give a metal moments that are too large, or that the real one lacks, and can choose the wrong order."], "structure": {"cell": {"a": 3.977, "c": 11.907}, "sites": [["V", "1a", 0, 0, 0], ["Pd", "1c", 0.5, 0.5, 0], ["Pd", "2e", 0, 0.5, 0.5], ["Pd", "2h", 0.5, 0.5, 0.3309], ["Pd", "4i", 0, 0.5, 0.1586], ["Sb", "2g", 0, 0, 0.328]], "relaxed_in": "r²SCAN", "starting_structure": "a calculated one from the Alexandria database"}, "values": {"filled_shells": {"V 3d": {"electrons_per_atom": 3.6, "centre_eV": -1.87, "lower_mark_eV": -4.5, "upper_mark_eV": -0.2}, "Pd 4d": {"electrons_per_atom": 9.3, "centre_eV": -3.1, "lower_mark_eV": -5.1, "upper_mark_eV": -1.2}, "Sb 5s": {"electrons_per_atom": 1.6, "centre_eV": -10.07, "lower_mark_eV": -11.7, "upper_mark_eV": -1.9}, "Sb 5p": {"electrons_per_atom": 3.1, "centre_eV": -4.98, "lower_mark_eV": -6.6, "upper_mark_eV": -1.3}}, "states_at_the_fermi_level_per_eV_per_atom": 0.63, "mean_states_per_eV_per_atom_in_ranges_from_the_fermi_level": {"−1.5 to 0 eV": 0.8, "−0.3 to 0 eV": 0.51, "0 to 0.3 eV": 0.63, "0 to 1.5 eV": 0.55}, "shares_at_the_fermi_level_percent": {"Pd 4d": 47, "V 3d": 24, "Sb 5p": 20, "Sb 5s": 1, "the rest": 8}, "states_at_the_fermi_level_per_eV_per_atom_of_its_element": {"V 3d": 1.83, "Pd 4d": 0.4, "Sb 5s": 0.036, "Sb 5p": 0.76}}, "ground_state": {"method": "r²SCAN", "program": "our DFT code", "energy_above_hull_meV_per_atom": 44, "magnetic_order": "antiferromagnetic"}, "notes_on_the_results": {"notes": ["Within 1.5 eV of the Fermi level the density of states, per eV and atom and averaged over about 0.1 eV, is highest (1.29) at the lower end of that range. Within 1.5 eV of the Fermi level it is lowest (0.39) at +1.15 eV."]}, "run_times": {"this_property": ["Our DFT code, r²SCAN single point with density of states (24 atoms, 7×7×7 k-mesh, 12×12×12 k-mesh for the density of states, spin-polarised): 4.7 min on 16 vCPUs (Intel Xeon)."]}}